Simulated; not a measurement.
{"material": "amorphous Hf₅₁Zr₂₃Nb₁₈Si₈ oxide", "family": "amorphous high-κ oxides", "design": {"base": "Hf", "second": "Nb", "second_percent": 18, "third": "Si", "third_percent": 8, "fourth": "Zr", "fourth_percent": 23, "nitrogen": 0}, "nominal_atomic_percent": {"Hf": 16.5, "Nb": 5.83, "O": 67.64, "Si": 2.59, "Zr": 7.44}, "method": "One cell of this glass, which learned potentials quenched from the melt and DFT then relaxed. One cell's values scatter about the glass's. Springs kept the hot anions from pairing. So fast a quench leaves more disorder than a real glass has, and the composition may really crystallise or unmix. VASP then calculated the cells in r²SCAN+rVV10 at one k-point, without spin. A cell counts as relaxed if no force is over 0.15 eV/Å. A learned potential proposes how the ions follow a strain or a field, and directions in which it slides are pinned. That can leave one cell's modulus a fifth too high. The moduli are Voigt's averages, an upper bound. Neighbours are counted within 1.32 times the cation's usual distance to its three nearest anions, and their means are over the cations. The mean bond length averages each kind of bond's median. The formation energy is from the elements' crystals and molecules, whose runs had their own cutoff and k-meshes, with no correction. The electrons' responses are plain r²SCAN's. The spectrum is of independent electrons on a finer mesh, with the empty bands raised by HSE06's shift. Tauc's line is fitted where α is 30,000 to 200,000 per cm, and no gap is given where it ends well below the cells' lowest transitions. The index is at 633 nm, from ε∞ in a finite field, with that spectrum's dispersion.", "check_against_measurements": {"summary": "Against measurements on dense films and bulk glasses of oxides and oxynitrides, this method's mean error, and its root-mean-square error in a change, were: density 1% low and 5% (45 cases); Young's modulus 18% low and 21% (29 cases); index 1% high and 3% (34 cases); dielectric constant κ 3% low and 37% (76 cases); Tauc gap 13% low and 23% (31 cases, and 1 with no value). Over amorphous materials of all sorts, they were 1% high and 2% for 50 bond lengths, and 1% high and 13% for 53 coordination numbers. No formation energy or thermal conductivity was compared.", "properties": {"density": {"bar": "met", "least_change_taken_as_resolved": "12%"}, "Young's modulus": {"bar": "missed, with an error in a change of 21% (23% among films), against a bar of 11% and 64% for predicting no change", "least_change_taken_as_resolved": "26%"}, "refractive index": {"bar": "missed, with an error in a change of 4.1% among films, against a bar of 3.5% and 19% for predicting no change", "least_change_taken_as_resolved": "7%"}, "dielectric constant κ": {"bar": "missed, with an error in a change of 37% (45% among films), against a bar of 15% and 90% for predicting no change", "least_change_taken_as_resolved": "57%"}, "Tauc gap": {"bar": "missed, with an error in a change of 23%, against a bar of 9% and 39% for predicting no change", "least_change_taken_as_resolved": "26%"}, "mean bond length": {"bar": "missed, with an error in a change of 2.7% among films, against a bar of 2% and 22% for predicting no change", "least_change_taken_as_resolved": "4%"}, "mean coordination number": {"bar": "missed, with an error in a change of 13% (15% among films), against a bar of 10% and 69% for predicting no change", "least_change_taken_as_resolved": "17%"}}}, "atoms_in_the_cell": {"Hf": 17, "Nb": 6, "O": 69, "Si": 3, "Zr": 7}, "density_g_per_cm3": 6.838, "youngs_modulus_gpa": 121.122, "mean_coordination": 6.121, "mean_bond_length_angstrom": 2.058, "formation_energy_ev_per_atom": -3.441, "static_dielectric_constant": 16.306, "refractive_index": 2.066, "tauc_gap_ev": 4.702, "bulk_modulus_gpa": 97.227, "shear_modulus_gpa": 46.86, "electronic_dielectric_constant": 4.123, "hse06_gap_between_levels_at_gamma_ev": 4.363, "failures": [], "structure_from_the_learned_potential": {"cubic_cell_side_angstrom": 11.008, "positions_angstrom": {"Hf": [[2.79, 6.761, 1.847], [1.457, 8.929, 3.467], [3.845, 5.695, 4.828], [8.212, 2.307, 8.222], [5.837, 3.285, 5.472], [10.043, 7.139, 1.862], [10.756, 5.525, 9.655], [8.45, 5.271, 7.181], [4.687, 9.266, 3.924], [0.524, 5.901, 5.204], [2.076, 2.763, 4.999], [3.462, 1.681, 8.247], [9.559, 2.632, 5.009], [0.93, 1.262, 2.323], [0.613, 4.326, 2.197], [4.104, 2.001, 2.758], [2.392, 3.091, 0.007]], "Nb": [[5.313, 4.924, 1.111], [7.021, 0.031, 5.78], [9.529, 10.264, 3.971], [4.517, 7.978, 10.085], [8.919, 0.973, 0.203], [1.633, 9.764, 6.537]], "O": [[6.792, 6.432, 8.002], [8.272, 0.95, 4.747], [7.788, 10.456, 0.022], [2.59, 8.441, 7.548], [5.632, 1.128, 5.363], [2.001, 4.691, 4.486], [6.677, 7.593, 10.418], [0.321, 2.997, 3.944], [10.137, 4.62, 5.927], [2.918, 1.238, 0.945], [7.823, 3.22, 6.164], [2.216, 6.982, 3.864], [10.726, 5.757, 3.349], [3.419, 8.695, 2.34], [9.128, 8.159, 0.494], [1.829, 2.73, 6.992], [0.333, 2.753, 0.97], [2.914, 9.386, 4.905], [1.23, 6.623, 8.947], [7.028, 4.556, 1.716], [2.281, 3.051, 2.358], [4.218, 5.518, 2.744], [5.698, 4.998, 10.362], [1.613, 10.377, 2.062], [4.509, 0.467, 9.423], [9.61, 6.56, 8.232], [4.631, 0.01, 2.619], [10.418, 5.474, 0.652], [8.162, 7.087, 2.687], [3.877, 6.543, 8.775], [10.396, 8.694, 3.277], [10.348, 0.92, 3.59], [4.448, 3.277, 1.054], [2.068, 5.074, 0.924], [8.658, 3.561, 3.501], [6.025, 8.272, 2.751], [1.806, 1.617, 9.526], [9.732, 1.565, 9.556], [6.285, 9.442, 5.2], [2.347, 6.017, 6.541], [9.675, 4.009, 8.57], [2.985, 8.844, 10.538], [9.964, 1.899, 6.935], [2.584, 0.238, 7.048], [8.346, 6.888, 5.84], [8.065, 2.139, 1.41], [8.202, 10.023, 2.721], [4.864, 7.391, 4.843], [1.028, 7.668, 1.664], [7.192, 1.606, 9.836], [8.839, 9.68, 5.671], [10.377, 0.366, 1.036], [5.602, 8.823, 8.608], [7.143, 4.02, 8.346], [0.551, 10.153, 4.93], [3.681, 3.447, 9.415], [6.306, 5.127, 4.515], [4.812, 4.903, 6.452], [2.47, 1.164, 3.88], [4.007, 3.235, 4.516], [0.232, 7.702, 5.93], [8.129, 8.838, 8.411], [7.254, 0.445, 7.625], [5.045, 2.641, 7.36], [6.129, 2.623, 3.247], [4.429, 6.761, 0.565], [0.998, 3.991, 9.637], [5.342, 9.6, 0.176], [0.067, 9.74, 7.606]], "Si": [[2.454, 6.869, 7.923], [6.962, 7.814, 8.802], [7.479, 3.186, 2.51]], "Zr": [[3.471, 10.312, 0.98], [9.663, 8.385, 7.066], [0.318, 2.49, 8.428], [5.171, 4.559, 8.434], [6.335, 10.809, 9.52], [7.369, 8.695, 1.246], [6.942, 6.986, 4.323]]}}, "structure_relaxed_by_dft": {"cubic_cell_side_angstrom": 10.958, "positions_angstrom": {"Hf": [[2.788, 6.747, 1.821], [1.434, 8.872, 3.452], [3.838, 5.656, 4.785], [8.155, 2.31, 8.207], [5.815, 3.253, 5.448], [9.986, 7.086, 1.865], [10.677, 5.496, 9.63], [8.413, 5.248, 7.127], [4.659, 9.274, 3.91], [0.553, 5.893, 5.195], [2.085, 2.723, 4.993], [3.442, 1.671, 8.216], [9.526, 2.61, 4.997], [0.938, 1.248, 2.315], [0.62, 4.299, 2.227], [4.107, 1.998, 2.738], [2.384, 3.092, 0.015]], "Nb": [[5.326, 4.901, 1.113], [6.977, 10.954, 5.771], [9.474, 10.233, 3.938], [4.495, 7.942, 10.035], [8.899, 0.931, 0.208], [1.619, 9.727, 6.498]], "O": [[6.734, 6.426, 7.885], [8.204, 0.963, 4.751], [7.768, 10.373, 10.947], [2.574, 8.422, 7.545], [5.564, 1.051, 5.288], [1.987, 4.648, 4.461], [6.647, 7.551, 10.319], [0.346, 2.944, 3.943], [10.124, 4.591, 5.913], [2.877, 1.242, 0.947], [7.794, 3.231, 6.15], [2.201, 6.931, 3.843], [10.674, 5.733, 3.36], [3.401, 8.664, 2.347], [9.083, 8.073, 0.454], [1.836, 2.718, 6.983], [0.339, 2.74, 0.974], [2.885, 9.34, 4.887], [1.203, 6.593, 8.908], [7.066, 4.524, 1.655], [2.29, 3.052, 2.36], [4.21, 5.485, 2.717], [5.659, 5.001, 10.309], [1.602, 10.312, 2.047], [4.437, 0.459, 9.455], [9.557, 6.542, 8.195], [4.629, 0.015, 2.568], [10.375, 5.416, 0.68], [8.096, 7.063, 2.667], [3.854, 6.493, 8.734], [10.324, 8.64, 3.275], [10.241, 0.946, 3.532], [4.452, 3.251, 1.042], [2.071, 5.055, 0.925], [8.655, 3.578, 3.495], [5.975, 8.252, 2.744], [1.79, 1.606, 9.488], [9.681, 1.545, 9.513], [6.278, 9.327, 5.197], [2.336, 5.992, 6.511], [9.618, 3.993, 8.535], [2.942, 8.766, 10.512], [9.901, 1.877, 6.91], [2.617, 0.251, 6.972], [8.358, 6.868, 5.795], [8.068, 2.086, 1.44], [8.138, 9.984, 2.689], [4.809, 7.368, 4.798], [1.012, 7.632, 1.665], [7.141, 1.615, 9.823], [8.8, 9.665, 5.654], [10.362, 0.323, 1.02], [5.544, 8.799, 8.538], [7.114, 4.035, 8.327], [0.528, 10.156, 4.888], [3.661, 3.429, 9.371], [6.256, 5.121, 4.51], [4.767, 4.848, 6.418], [2.482, 1.139, 3.847], [3.998, 3.205, 4.49], [0.299, 7.729, 5.895], [8.078, 8.827, 8.332], [7.176, 0.455, 7.606], [5.051, 2.592, 7.332], [6.128, 2.633, 3.241], [4.453, 6.748, 0.577], [0.99, 3.987, 9.602], [5.316, 9.535, 0.18], [0.058, 9.749, 7.575]], "Si": [[2.435, 6.842, 7.895], [6.911, 7.796, 8.704], [7.486, 3.175, 2.497]], "Zr": [[3.436, 10.271, 0.957], [9.635, 8.363, 7.039], [0.308, 2.484, 8.395], [5.137, 4.542, 8.394], [6.283, 10.773, 9.5], [7.33, 8.627, 1.224], [6.889, 7.001, 4.319]]}}, "run_times": ["melt and quench on the learned potential PET-MAD-S 1.6 (with VASP's single points, to correct its pressure), 6 runs (99 to 102 atoms): 6,951 to 10,820 s each on 4 vCPUs (AMD EPYC).", "r²SCAN+rVV10 relaxation in VASP, 6 runs (99 to 102 atoms): 427 to 1,256 s each on 16 vCPUs (AMD EPYC, Intel Xeon).", "r²SCAN response to a field in VASP, 4 runs (99 to 102 atoms): 1,614 to 2,801 s each on 16 vCPUs (AMD EPYC, Intel Xeon).", "r²SCAN+rVV10 force constants in VASP, 4 runs (99 to 102 atoms): 493 to 923 s each on 16 vCPUs (AMD EPYC, Intel Xeon).", "r²SCAN+rVV10 elastic constants in VASP, 6 runs (99 to 102 atoms): 948 to 1,293 s each on 16 vCPUs (AMD EPYC, Intel Xeon).", "HSE06 levels in VASP, 4 runs (99 to 102 atoms): 252 to 316 s each on 16 vCPUs (AMD EPYC).", "r²SCAN optical spectrum in VASP, 4 runs (99 to 102 atoms): 805 to 1,136 s each on 16 vCPUs (AMD EPYC, Intel Xeon)."]}